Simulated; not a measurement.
{"formula": "PtS2", "space_group": "P-3m1", "property": "the band gap in LAK, TASK, mTASK or HLE17, semilocal stand-ins for a hybrid", "method": {"name": "a meta-GGA made for gaps, starting from the crystal as relaxed in r²SCAN+rVV10", "program": "VASP 6.6.1", "settings": {"functional": "TASK"}, "run_in": "TASK", "in_general": "Each meta-GGA is self-consistent on the ground state's structure and magnetic order, without spin–orbit coupling. In our tests against measured gaps, mean errors for s–p semiconductors and wide-gap insulators were: TASK +0.1 and −0.5 eV, mTASK +0.4 and +0.5, LAK −0.2 and −2.4, HLE17 −0.3 and −1.7, and r²SCAN −0.6 and −2.5. All were low for oxides with empty d shells, and TASK averaged −0.7 in oxides and fluorides. VASP gives the levels, and our own scripts find the band edges. Any check in GPAW calls Libxc through a wrapper of our own for LAK and HLE17, and makes some of its PAW files afresh."}, "structure": {"cell": {"a": 3.552, "c": 5.127}, "sites": [["Pt", "1a", 0, 0, 0], ["S", "2d", "1/3", "2/3", 0.2391]], "relaxed_in": "r²SCAN+rVV10", "starting_structure": "a measured one from the Crystallography Open Database"}, "values": {"band_gap_in_TASK_in_eV": 1.04, "excess_of_the_least_direct_gap_over_the_band_gap_in_TASK_in_eV": 0.24}, "notes_on_the_results": {"notes": ["Band gap in TASK, by VASP, on the structure that r²SCAN+rVV10 gave: 1.04 eV, indirect, from Γ to a point near k = (0, 0.27, 0.31). The least direct gap is 1.28 eV, at a point near k = (0, 0.25, 0.29). Here k is in the reciprocal axes of the conventional cell.", "Band gap in r²SCAN+rVV10 itself, by our DFT code in the ground state: 0.78 eV, indirect, from a point near k = (0, 0.17, 0.17) to a point near k = (0, 0.28, 0.29)."]}, "run_times": {"this_calculation": ["VASP, TASK ground state and band-edge search (3 atoms, 384 k-points): 52 s on 16 vCPUs (AMD EPYC)."]}}